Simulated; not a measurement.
{"formula": "Cs2LiCrO4", "space_group": "Cc", "property": "magnetic ordering temperature, exchange couplings and magnons", "method": {"name": "r²SCAN+U (U = 1 eV on Cr) fit to collinear orders' energies, with a classical Monte Carlo", "program": "The DFT code and UppASD 6.0.2", "known_error": "On oxides and fluorides with a U it was mostly too low, and came within a quarter of the measured ordering temperature for 7 of 9 in our first test but only 1 of 11 in a second, where it gave 0.1 to 2 times the measured one, and it was far too high for a ferromagnetic iodide."}, "notes": ["These values belong to the calculated collinear order, which may well not be the real one, and another order would have others.", "The couplings are from the energies of collinear orders, with the relaxed crystal held. 16 runs were made, in cells of up to 32 atoms. The k-meshes have 30 to 60 points.", "The Curie–Weiss temperature is much rougher than an ordering temperature, and can have the wrong sign where couplings compete.", "A coupling's neighbours are the number of such pairs that an atom of its first site has, on average.", "With the same couplings, quantum spins S would have mean-field and Curie–Weiss temperatures (S + 1)/S times as large as these classical ones.", "With a U the couplings and magnons may still be too strong. Classical spins order too low, which can hide that in the temperature.", "The remaining notes are on the crystal's structure and ground state.", "r²SCAN+U can choose the wrong magnetic order, or give one to a crystal that really has none.", "With a U, an order of the d orbitals can distort a crystal far more than it really does."], "caution": "The crystal's structure or ground state is in some doubt; see the notes after the results.", "values": {"curie_temperature_K": 6.9, "mean_field_temperature_K": 11, "curie_weiss_temperature_K": 11, "model_keeps_the_order": true, "magnon_bandwidth_meV": 9.1, "spin_wave_stiffness_meV_Å2": 17, "exchange_stiffness_pJ_per_m": 0.05, "mean_spins_with_what_they_induce_μB": {"Cr": 1.0}, "chief_couplings": [{"pair": "Cr–Cr", "distance_Å": 5.17, "neighbours": 2, "J_meV": 0.65}, {"pair": "Cr–Cr", "distance_Å": 5.28, "neighbours": 2, "J_meV": 0.46}, {"pair": "Cr–Cr", "distance_Å": 6.02, "neighbours": 2, "J_meV": 0.27}, {"pair": "Cr–Cr", "distance_Å": 6.36, "neighbours": 2, "J_meV": 0.01}, {"pair": "Cr–Cr", "distance_Å": 6.78, "neighbours": 2, "J_meV": 0.03}, {"pair": "Cr–Cr", "distance_Å": 8.19, "neighbours": 2, "J_meV": 0.02}]}, "structure": {"cell": {"a": 6.016, "b": 12.147, "c": 8.194, "beta": 91.28}, "sites": [["Cs", "4a", 0, 0.0719, 0], ["Cs", "4a", 0.0087, 0.3933, 0.1385], ["Li", "4a", 0.0051, 0.2069, 0.4165], ["Cr", "4a", 0.0061, 0.2998, 0.6981], ["O", "4a", 0.0012, 0.3611, 0.51], ["O", "4a", 0.0099, 0.1624, 0.6494], ["O", "4a", 0.2418, 0.34, 0.7982], ["O", "4a", 0.2707, 0.1739, 0.3006]], "relaxed_in": "r²SCAN+U (U = 1 eV on Cr)", "starting_structure": "a guess, made by putting other elements into another crystal's structure, and relaxing or resizing it with learned potentials"}, "ground_state": {"method": "r²SCAN+U", "program": "dft", "energy_above_hull_meV_per_atom": 0, "magnetic_order": "ferromagnetic", "kind_of_order_is_decided_in_this_method": false}, "notes_on_the_results": {"notes": ["They are fitted to E = −Σ J e·e over pairs of unit vectors, so a positive J favours parallel spins. There are 7 couplings, out to 8.2 Å, which take in those of longer bonds. Of the couplings, 1 is too small to tell from none, and taken as none. The fit misses the energies by 0.00 meV per spin, where those energies span 2.3 meV per spin.", "All of one atom's couplings add up to: Cr +2.87 meV.", "In the model this order is stable against every small turn, so no spiral, canting or other order lies lower.", "The magnons are from linear spin-wave theory without anisotropy. Their stiffness is the geometric mean of three principal values that run from 3.2 to 43 meV Å².", "The remaining notes are on the crystal's structure and ground state.", "The crystal's relaxation began in space group Cmc2_1 with 16 atoms in the primitive cell, and didn't keep that symmetry.", "The magnetic order is undecided, since the lowest states are too close to rank with confidence.", "In our tests on oxides of tetravalent or pentavalent Cr, so narrow a gap in r²SCAN with a U was typically a quarter of HSE06's. So it may be several times too narrow, though the only one that we could set against measurement was too wide."]}, "run_times": {"this_property": ["r²SCAN+U single point, 16 runs (spin-polarised): from 12 s (16 atoms, 60 k-points) to 91 s (32 atoms, 45 k-points) on 16 vCPUs, summing to 12 min.", "UppASD, classical Heisenberg Monte Carlo temperature scan with the model's ground state and spin waves (2 spins and 12 couplings per cell, supercells of some thousands of spins): 28 s on 16 vCPUs (AMD EPYC).", "Together these used 3.2 vCPU-hours."]}}